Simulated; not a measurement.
{"formula": "Sr3Cr(BO3)3", "space_group": "R-3", "property": "Bader charges", "method": {"name": "r²SCAN+U (U = 1 eV on Cr), with Bader's analysis of the density", "program": "our DFT code", "known_error": "In our tests on over 100 crystals, our DFT code's and VASP's mean charges of an element differed by 0.01 e in the median, and by about 0.3 e at most, in perchlorates, where our DFT code's match a calculation with all the electrons."}, "notes": ["Sites are numbered by element in the order of the structure's list, and are given only where an element's atoms differ by 0.05 e or more.", "A Bader charge is not an oxidation state: in a salt it's usually smaller, and in an alloy it also counts how the atoms share the space.", "Our own script averages the atoms' charges, and gives any maximum of the density on a bond between two like atoms of a non-metal or metalloid to those atoms.", "The remaining notes are on the crystal's structure and ground state.", "In our tests on oxides, the gap in r²SCAN with a U missed measured ones by 0.5 eV on average, and was about as often too wide as too narrow.", "r²SCAN+U can choose the wrong magnetic order, or give one to a crystal that really has none."], "caution": "The crystal's structure or ground state is in some doubt; see the notes after the results.", "structure": {"cell": {"a": 11.969, "c": 9.011}, "sites": [["Sr", "18f", 0.0391, 0.4722, 0.3049], ["Cr", "3a", 0, 0, 0], ["Cr", "3b", 0, 0, 0.5], ["B", "18f", 0.054, 0.1845, 0.232], ["O", "18f", 0.0101, 0.2639, 0.1842], ["O", "18f", 0.0257, 0.8801, 0.1374], ["O", "18f", 0.0482, 0.1578, 0.3824]], "relaxed_in": "r²SCAN+U (U = 1 eV on Cr)", "starting_structure": "a guess, made by putting other elements into another crystal's structure, and relaxing or resizing it with learned potentials"}, "values": {"mean_charges_e": {"Sr": 1.65, "Cr": 1.92, "B": 2.4, "O": -1.56}, "charges_of_unlike_sites_e": {"O1": -1.61, "O2": -1.54, "O3": -1.54}, "mean_basin_volumes_Å3": {"Sr": 16.0, "Cr": 7.8, "B": 1.5, "O": 14.0}}, "ground_state": {"method": "r²SCAN+U", "program": "our DFT code", "energy_above_hull_meV_per_atom": 0, "magnetic_order": "ferromagnetic", "kind_of_order_is_decided_in_this_method": false}, "notes_on_the_results": {"notes": ["The remaining notes are on the crystal's structure and ground state.", "The magnetic order is undecided, since the lowest states are too close to rank with confidence."]}, "run_times": {"this_property": ["Our DFT code, r²SCAN+U single point with Bader charges (32 atoms, 128 k-points, spin-polarised): 47 s on 16 vCPUs (AMD EPYC)."]}}